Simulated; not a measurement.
{"formula": "YBi3Ru4O14", "space_group": "R-3m", "property": "plasma frequency and Fermi velocity", "method": {"name": "r²SCAN", "program": "The DFT code and BoltzTraP2 26.3.1", "known_error": "In our tests on 28 metals, its plasma frequencies missed the measured ones by 13% in the median and were mostly too high, most of all in the magnets Fe and FeSn, at 1.7 and 2.6 times the measured."}, "notes": ["BoltzTraP2 interpolated the bands from 365 irreducible k-points. The sums over the Fermi surface are at 300 K, without spin–orbit coupling, averaged over magnetic domains. The plasma frequency is Drude's, unscreened. All electrons are taken to have one mean free path λ, which isn't calculated. Correlations that make electrons heavier are left out.", "These are the figures of the magnetic order that is given, and can change much with that order.", "The remaining notes are on the crystal's structure and ground state.", "Without a U, r²SCAN can turn an insulating oxide or halide with moments into a metal.", "The magnetic orders were compared without spin–orbit coupling, which is strong on Ru, and can change which is lowest.", "r²SCAN can give a metal moments that are too large, or that the real one lacks, and can choose the wrong order."], "caution": "The crystal's structure or ground state is in some doubt; see the notes after the results.", "structure": {"cell": {"a": 7.245, "c": 17.956}, "sites": [["Y", "3a", 0, 0, 0], ["Bi", "9d", 0.5, 0, 0.5], ["Ru", "3b", 0, 0, 0.5], ["Ru", "9e", 0.5, 0, 0], ["O", "6c", 0, 0, 0.1201], ["O", "18h", 0.1357, 0.8643, 0.4428], ["O", "18h", 0.1377, 0.8623, 0.6934]], "relaxed_in": "r²SCAN", "starting_structure": "a calculated one from the Materials Project"}, "values": {"plasma_frequency_eV": 1.55, "rms_fermi_velocity_1e5_m_per_s": 2.09, "resistivity_times_mean_free_path_1e-16_ohm_m2": 46.1, "lowest_plasma_frequency_eV": 1.52, "highest_plasma_frequency_eV": 1.62, "resistivity_times_mean_free_path_along_best_axis_1e-16_ohm_m2": 43.4, "resistivity_times_mean_free_path_along_worst_axis_1e-16_ohm_m2": 47.6, "spin_polarisation_of_current_percent": -3}, "ground_state": {"method": "r²SCAN", "program": "dft", "energy_above_hull_meV_per_atom": 8, "magnetic_order": "ferrimagnetic", "kind_of_order_is_decided_in_this_method": false}, "notes_on_the_results": {"notes": ["The plasma frequency is 1.52 eV in the ab plane and 1.62 along c, with a root mean square of 1.55.", "The resistivity times λ is 47.6 × 10⁻¹⁶ Ω m² in the ab plane and 43.4 along c, with a harmonic mean of 46.1.", "The mean plasma frequency is 1.08 eV for the majority spin and 1.11 eV for the minority spin, which add in squares. In these sums the two spins have 0.10 and 0.16 states per eV and atom, with root-mean-square velocities of 2.34 and 1.92 × 10⁵ m/s. With one relaxation time, the current's spin polarisation is 3%, in favour of the minority spin.", "The remaining notes are on the crystal's structure and ground state.", "The magnetic order is undecided, since the lowest states are too close to rank with confidence.", "A distortion to a lower symmetry shifts atoms by up to 0.02 Å, which is averaged out in the structure that is given."]}, "run_times": {"this_property": ["r²SCAN single point with band energies, 3 runs (22 atoms, 7×7×7 k-mesh, spin-polarised): from 99 s (bands at 365 k-points) to 2.0 min (bands at 320 k-points) on 16 vCPUs (AMD EPYC), summing to 5.7 min.", "BoltzTraP2, band interpolation and Boltzmann transport, 2 runs (22 atoms): 4 s (10 bands, 172 irreducible k-points) and 4 s (11 bands, 365 irreducible k-points) on 4 vCPUs (AMD EPYC).", "Together these used 91 vCPU-minutes."]}}